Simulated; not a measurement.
{"formula": "RbNa2MnH6", "space_group": "P2_1/c", "property": "magnetic ground state among collinear orders", "method": {"name": "r²SCAN", "program": "dft", "known_error": "On insulators without a U in our tests, it told rightly whether a magnet has a net moment or is an antiferromagnet in 124 of 135, missed measured ordered moments by 0.4 μB on average, and gave an order to 9 of 22 that really have none. Its competing phases and elements may have used any of our builds. Put on one zero, their energies agreed within 0.13 meV per atom in nine of ten, but about one magnetic run in fifty ended in another state."}, "notes": ["The moments are spins alone, and a site's is that within a sphere whose radius is about 0.4 of its atom's shortest bond."], "caution": "Some of these results are doubtful; see the notes after them.", "values": {"magnetic_order": "antiferromagnetic", "kind_of_order_is_decided_in_this_method": true, "net_moment_μB_per_formula_unit": 0.0, "site_moments_μB": {"Mn": [1.6, -1.6]}, "list_of_orders": [{"order": "the ground state's order (spins opposed in 2/3 of the Mn–Mn pairs at 5.62 Å, half at 5.69 Å and all at 5.70 Å)", "energy_meV_per_magnetic_atom": -3.3}, {"order": "spins opposed in 2/3 of the Mn–Mn pairs at 5.62 Å, half at 5.69 Å and none at 5.70 Å", "energy_meV_per_magnetic_atom": -2.6}, {"order": "spins opposed in 2/3 of the Mn–Mn pairs at 5.62 Å, all at 5.69 Å and none at 5.70 Å", "energy_meV_per_magnetic_atom": -1.9}, {"order": "spins opposed in 2/3 of the Mn–Mn pairs at 5.62 Å, none at 5.69 Å and all at 5.70 Å", "energy_meV_per_magnetic_atom": -1.8}, {"order": "parallel spins", "energy_meV_per_magnetic_atom": 0}]}, "structure": {"cell": {"a": 5.703, "b": 5.624, "c": 9.74, "beta": 124.95}, "sites": [["Rb", "2a", 0, 0, 0], ["Na", "4e", 0.2782, 0.0711, 0.7692], ["Mn", "2d", 0.5, 0, 0.5], ["H", "4e", 0.1657, 0.0539, 0.3393], ["H", "4e", 0.3938, 0.6087, 0.1134], ["H", "4e", 0.4996, 0.7736, 0.9397]], "relaxed_in": "r²SCAN", "starting_structure": "a calculated one from the Alexandria database"}, "ground_state": {"method": "r²SCAN", "program": "dft", "energy_above_hull_meV_per_atom": 49}, "notes_on_the_results": {"notes": ["By their coarse meshes of k-points, the list's energies can be several meV off.", "Spins are opposed in 2/3 of the Mn–Mn pairs at 5.62 Å and in half at 5.69 Å. The spins form alternating (1 1 −1) layers, 4.0 Å apart.", "This is the lowest state found from nine collinear starts. The list's distances and energies, per Mn, are from rougher runs with fewer k-points, on the structure relaxed from parallel spins. With the full k-points, and relaxed only where that promised a gain, this state lies 3.3 meV per Mn below parallel spins. Relaxing this order promised next to no gain, so its structure is the one to which the parallel start relaxed. The list leaves out further states, from −1.6 up.", "Without a U, the gap in r²SCAN of a compound with moments on an open d shell can be several times too narrow."]}}